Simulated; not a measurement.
{"formula": "IrPtSi2", "space_group": "Pmc2_1", "property": "relaxed structure and formation energy", "method": {"name": "r²SCAN", "program": "our DFT code", "known_error": "On alloys and other crystals with few anions or none in our tests, it missed measured formation enthalpies by 0.05 eV per atom and volumes by 1.5% on average. Its competing phases and elements may have used any of our builds. Put on one zero, their energies agreed within 0.13 meV per atom in nine of ten, but about one magnetic run in fifty ended in another state."}, "notes": ["A learned potential took the relaxation's first steps, and DFT finished it. No distortion of lower symmetry was looked for, except any that an order of spins or orbitals brings, so the crystal may be unstable against one.", "The values with spin–orbit coupling rest on a further run, with no atom moved. All the others leave it out. In our tests on six compounds, our DFT code and VASP differed by 0.01 eV per atom on average in the coupling's effect on the formation energy.", "The hull is built from a list of measured and predicted phases of these elements, in the same method. Most of those were relaxed by a learned potential and then loosely by DFT, which in a few left the potential's cell as it was.", "In our tests the cohesive energies of 22 transition metals missed by 0.4 eV per atom on average, and a compound carries its elements' errors in proportion.", "The states at the Fermi level are averaged over about 0.1 eV.", "A label such as Si1 counts that element's sites, in the structure's order.", "The formation energy is relative to fcc Ir, fcc Pt and diamond Si.", "Our list of phases has no other structure of this formula, so none was compared."], "structure": {"cell": {"a": 3.545, "b": 6.048, "c": 5.46}, "sites": [["Ir", "2a", 0, 0.0491, 0], ["Pt", "2b", 0.5, 0.4491, 0.011], ["Si", "2a", 0, 0.32, 0.6787], ["Si", "2b", 0.5, 0.1606, 0.321]], "relaxed_in": "r²SCAN", "before_relaxation": {"source": "a calculated one from the Open Quantum Materials Database", "space_group": "Pmc2_1", "cell": {"a": 3.642, "b": 5.853, "c": 5.51}, "sites": [["Ir", "2a", 0, 0.0519, 0], ["Pt", "2b", 0.5, 0.4468, 0.0042], ["Si", "2a", 0, 0.3269, 0.6738], ["Si", "2b", 0.5, 0.1562, 0.3206]]}}, "values": {"formation_energy_eV_per_atom": -0.778, "energy_above_hull_meV_per_atom": 0, "cohesive_energy_eV_per_atom": 6.31, "band_gap_eV": 0.0, "states_at_fermi_level_per_eV_per_atom": 0.13, "unenhanced_sommerfeld_coefficient_mJ_per_K2_per_mol_of_atoms": 0.3, "density_g_per_cm3": 12.58, "volume_Å3_per_atom": 14.63, "magnetic_order": "none", "formation_energy_with_spin_orbit_eV_per_atom": -0.753, "band_gap_with_spin_orbit_eV": 0.0, "states_at_fermi_level_with_spin_orbit_per_eV_per_atom": 0.13, "dimensions_of_bonding": 3, "is_polar": true, "nearest_neighbours_Å": {"Ir–Si": 2.39, "Pt–Si": 2.43}, "neighbours": {"Ir": "6 Si at 2.39 to 2.58 Å, 2 Ir at 2.79 Å and 2 Pt at 3.00 Å", "Pt": "6 Si at 2.43 to 2.65 Å, 2 Pt at 2.80 Å and 2 Ir at 3.00 Å", "Si1": "2 Ir at 2.40 and 2.44 Å, 4 Pt (2 at 2.44 and 2 at 2.65 Å) and 2 Si at 2.81 Å", "Si2": "4 Ir (2 at 2.39 and 2 at 2.58 Å), 2 Pt at 2.43 and 2.58 Å and 2 Si at 2.81 Å"}, "lowest_mixture_of_other_formulas": [{"formula": "IrPt3Si4", "space_group": "Pm", "share_of_atoms": 0.5, "formation_energy_eV_per_atom": -0.74, "structure_is_by_analogy": true}, {"formula": "Ir3PtSi4", "space_group": "Pm", "share_of_atoms": 0.5, "formation_energy_eV_per_atom": -0.768, "structure_is_from": "our own calculations"}], "energy_above_that_mixture_meV_per_atom": -24}, "notes_on_the_results": {"notes": ["The relaxed crystal is itself among the listed phases, one from OQMD.", "No lower state came from starting with parallel spins."]}, "run_times": {"relaxation_and_ground_state": ["The learned potential PET-MAD, first guess at the structure, which DFT may not use (8 atoms): 9 s on 4 vCPUs (AMD EPYC).", "Our DFT code, r²SCAN single point, 5 runs (8 atoms): from 10 s (280 k-points, light settings) to 24 s (756 k-points) on 4 vCPUs (AMD EPYC), summing to 75 s.", "Our DFT code, r²SCAN relaxation (8 atoms, 320 k-points, 8 steps): 11 s on 16 vCPUs (AMD EPYC).", "Our DFT code, r²SCAN single point with band energies (8 atoms, 400 k-points, bands at 315 k-points): 10 s on 16 vCPUs (AMD EPYC).", "Our DFT code, r²SCAN single point with density of states (8 atoms, 192 k-points, 1,536-point k-mesh for the density of states): 9 s on 16 vCPUs (AMD EPYC).", "Our DFT code, r²SCAN+SOC single point with density of states (8 atoms, 192 k-points, 1,536-point k-mesh for the density of states): 29 s on 16 vCPUs (AMD EPYC).", "Together these used 21 vCPU-minutes."]}}